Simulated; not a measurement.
{"formula": "CaHfZrIr2", "space_group": "I-4m2", "property": "plasma frequency and Fermi velocity", "method": {"name": "r²SCAN", "program": "The DFT code and BoltzTraP2 26.3.1", "known_error": "In our tests on 28 metals, its plasma frequencies missed the measured ones by 13% in the median and were mostly too high, most of all in the magnets Fe and FeSn, at 1.7 and 2.6 times the measured."}, "notes": ["BoltzTraP2 interpolated the bands from 444 irreducible k-points. The sums over the Fermi surface are at 300 K, without spin–orbit coupling. The plasma frequency is Drude's, unscreened. All electrons are taken to have one mean free path λ, which isn't calculated. Correlations that make electrons heavier are left out."], "values": {"plasma_frequency_eV": 3.69, "rms_fermi_velocity_1e5_m_per_s": 4.14, "resistivity_times_mean_free_path_1e-16_ohm_m2": 16.5, "lowest_plasma_frequency_eV": 3.23, "highest_plasma_frequency_eV": 4.46, "resistivity_times_mean_free_path_along_best_axis_1e-16_ohm_m2": 12.1, "resistivity_times_mean_free_path_along_worst_axis_1e-16_ohm_m2": 20.2}, "structure": {"cell": {"a": 4.478, "c": 11.058}, "sites": [["Ca", "2a", 0, 0, 0], ["Hf", "2c", 0, 0.5, 0.25], ["Zr", "2d", 0, 0.5, 0.75], ["Ir", "4e", 0, 0, 0.3838]], "relaxed_in": "r²SCAN", "starting_structure": "a calculated one from the Alexandria database"}, "ground_state": {"method": "r²SCAN", "program": "dft", "energy_above_hull_meV_per_atom": 26, "magnetic_order": "none"}, "notes_on_the_results": {"notes": ["The plasma frequency is 3.23 eV in the ab plane and 4.46 along c, with a root mean square of 3.69. On their own k-mesh, these sums have 0.67 states per eV and atom at the Fermi level.", "The resistivity times λ is 20.2 × 10⁻¹⁶ Ω m² in the ab plane and 12.1 along c, with a harmonic mean of 16.5."]}, "run_times": {"this_property": ["r²SCAN single point with band energies, 4 runs (5 atoms, 400 k-points): from 15 s (bands at 89 k-points) to 44 s (bands at 320 k-points) on 4 vCPUs (AMD EPYC), summing to 2.1 min.", "r²SCAN single point with band energies (5 atoms, 400 k-points, bands at 444 k-points): 12 s on 16 vCPUs (AMD EPYC).", "BoltzTraP2, band interpolation and Boltzmann transport, 3 runs (5 atoms, 4 bands): from 6 s (89 irreducible k-points) to 8 s (444 irreducible k-points) on 4 vCPUs (AMD EPYC), summing to 21 s.", "Together these used 13 vCPU-minutes."]}}